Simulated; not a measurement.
{"formula": "K3Ni2AsO6", "space_group": "C2/m", "property": "magnetic ground state among collinear orders", "method": {"name": "r²SCAN+U (U = 2.4 eV on Ni)", "program": "dft", "known_error": "On oxides and halides with a U in our tests, it told rightly whether a magnet has a net moment or is an antiferromagnet in 158 of 184, missed measured ordered moments by 0.3 μB on average, and gave an order to 10 of 11 that really have none. Its competing phases and elements may have used any of our builds. Put on one zero, their energies agreed within 0.13 meV per atom in nine of ten, but about one magnetic run in fifty ended in another state."}, "notes": ["The moments are spins alone, and a site's is that within a sphere whose radius is about 0.4 of its atom's shortest bond.", "A label such as O2 counts that element's sites, in the structure's order.", "In our tests on oxides of divalent Mn or Ni, the gap in r²SCAN with a U was mostly too narrow, by up to 1.8 eV."], "caution": "Some of these results are doubtful; see the notes after them.", "structure": {"cell": {"a": 5.297, "b": 9.174, "c": 6.186, "beta": 106.44}, "sites": [["K", "2a", 0, 0, 0], ["K", "4g", 0, 0.324, 0], ["As", "2d", 0, 0.5, 0.5], ["Ni", "4h", 0, 0.1663, 0.5], ["O", "4i", 0.2593, 0, 0.6743], ["O", "8j", 0.2071, 0.3503, 0.6701]], "relaxed_in": "r²SCAN+U (U = 2.4 eV on Ni)", "starting_structure": "a guess, made by putting other elements into a known structure and scaling its cell"}, "values": {"magnetic_order": "antiferromagnetic", "kind_of_order_is_decided_in_this_method": true, "net_moment_μB_per_formula_unit": 0.0, "site_moments_μB": {"Ni": [1.69, -1.69], "O2": [0.08, -0.08]}, "list_of_orders": [{"order": "the ground state's order (spins opposed in 1/3 of the Ni–Ni pairs at 3.06 Å and all at 6.19 Å)", "energy_meV_per_magnetic_atom": -2.9}, {"order": "spins opposed in 1/3 of the Ni–Ni pairs at 3.06 Å and none at 6.19 Å", "energy_meV_per_magnetic_atom": -2.9}, {"order": "spins opposed in 1/3 of the Ni–Ni pairs at 3.06 Å and 3/4 at 6.19 Å", "energy_meV_per_magnetic_atom": -2.8}, {"order": "spins opposed in 1/3 of the Ni–Ni pairs at 3.06 Å and 1/4 at 6.19 Å", "energy_meV_per_magnetic_atom": -2.8}, {"order": "parallel spins", "energy_meV_per_magnetic_atom": 0}, {"order": "spins opposed in all of the Ni–Ni pairs at 3.06 Å and half at 6.19 Å", "energy_meV_per_magnetic_atom": 2.3}]}, "ground_state": {"method": "r²SCAN+U", "program": "dft", "energy_above_hull_meV_per_atom": 194}, "notes_on_the_results": {"notes": ["By their coarse meshes of k-points, the list's energies can be several meV off.", "Spins are opposed in 1/3 of the Ni–Ni pairs at 3.06 Å.", "This is the lowest state found from 13 collinear starts. The list's distances and energies, per Ni, are from rougher runs with fewer k-points, on the structure relaxed from parallel spins. With the full k-points, and relaxed only where that promised a gain, this state lies 2.9 meV per Ni below parallel spins. Relaxing this order promised next to no gain, so its structure is the one to which the parallel start relaxed. The list leaves out further states, from −0.1 up."]}}